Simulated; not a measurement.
{"formula": "BaV3(BO3)4", "space_group": "P1", "property": "band gap", "method": {"name": "HSE06, without phonons or spin–orbit coupling", "program": "dft", "known_error": "In our tests on seven magnetic oxides of Ti or V, HSE06's gap was 0.9 to 2.2 eV wider than the measured one."}, "notes": ["The least direct gap is taken within one spin.", "HSE06's band edges were sought on its k-mesh, at points where the ground state's bands lie at or near their edges, and where its own levels pointed to a narrower gap. So a place that symmetry doesn't fix is usually taken from those bands, and is only rough.", "HSE06 can hold up moments and open a false gap in a compound that is really a metal, as many with one d electron or a mixed valence are.", "Coordinates of k are in the reciprocal axes of the conventional cell.", "The remaining notes are on the crystal's structure and ground state.", "r²SCAN+U can choose the wrong magnetic order, or give one to a crystal that really has none.", "With a U, an order of the d orbitals can distort a crystal far more than it really does."], "caution": "The crystal's structure or ground state is in some doubt; see the notes after the results.", "structure": {"cell": {"a": 6.088, "b": 6.166, "c": 6.182, "alpha": 103.59, "beta": 103.27, "gamma": 102.89}, "sites": [["Ba", "1a", 0, 0, 0], ["V", "1a", 0.4389, 0.9916, 0.5547], ["V", "1a", 0.5517, 0.4365, 0.9904], ["V", "1a", 0.993, 0.5435, 0.441], ["B", "1a", 0.0569, 0.4976, 0.9378], ["B", "1a", 0.4976, 0.9328, 0.0586], ["B", "1a", 0.502, 0.4975, 0.5034], ["B", "1a", 0.9381, 0.0529, 0.4995], ["O", "1a", 0.0242, 0.6023, 0.7735], ["O", "1a", 0.0844, 0.9072, 0.4943], ["O", "1a", 0.245, 0.4036, 0.981], ["O", "1a", 0.3507, 0.631, 0.4954], ["O", "1a", 0.3988, 0.9736, 0.2324], ["O", "1a", 0.4966, 0.0788, 0.9132], ["O", "1a", 0.5077, 0.3578, 0.6549], ["O", "1a", 0.6003, 0.7582, 0.0157], ["O", "1a", 0.6462, 0.4931, 0.3574], ["O", "1a", 0.7666, 0.0142, 0.6031], ["O", "1a", 0.9029, 0.4786, 0.0734], ["O", "1a", 0.9744, 0.2255, 0.3981]], "relaxed_in": "r²SCAN+U (U = 1 eV on V)", "starting_structure": "a calculated one from the Alexandria database"}, "values": {"band_gap_eV": 1.29, "gap_type": "indirect, but nearly direct", "valence_top_at": "near k = (−0.48, 0.33, 0.01)", "conduction_bottom_at": "zone-boundary point k = (0.5, 0.5, −0.5)", "least_direct_gap_eV": 1.3, "least_direct_gap_at": "zone-boundary point k = (0.5, −0.5, 0)", "sizes_of_the_largest_moments_within_atomic_spheres_μB": {"V": 1.5}}, "ground_state": {"method": "r²SCAN+U", "program": "dft", "energy_above_hull_meV_per_atom": 73, "band_gap_eV": 0.28, "magnetic_order": "ferromagnetic"}, "notes_on_the_results": {"notes": ["Both edges belong to the majority spin.", "The remaining notes are on the crystal's structure and ground state.", "The crystal's relaxation began in space group R32 with 20 atoms in the primitive cell, and didn't keep that symmetry."]}, "run_times": {"this_property": ["HSE06 single point with band energies, 2 runs (20 atoms, 48 k-points, spin-polarised): 2.2 min (bands at 7 k-points) and 2.4 min (bands at 6 k-points) on 16 vCPUs (AMD EPYC)."]}}